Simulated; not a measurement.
{"formula": "Sc4RuAg", "space_group": "P4/mmm", "property": "orbital make-up of the electronic states", "method": {"name": "r²SCAN, with Löwdin's projections of the states", "program": "our DFT code", "known_error": "In our tests on 61 crystals, our DFT code and VASP agreed within 0.05 eV on a centre and 1 point on a share nine times in ten, but another choice of orbitals often changes a share by 10 to 60% of itself, and typically moves a centre by 0.1 eV, or by 0.3 for an early metal's d and 0.7 for a metal's p."}, "notes": ["Our DFT code projects the states on free atoms' orbitals, made orthogonal by Löwdin's method, and our own script averages over energy, so counts and shares are approximate.", "A shell's centre is the mean energy of the middle 80% of its filled states, over all its element's atoms, and its marks are the means around their 10% and 90% points. Its count includes its share of the bonds, so a formally empty shell has one too.", "Energies are from the Fermi level, and states are counted down to −12 eV, or −17 for Sc 3d. A shell may have gaps between its marks, so its centre is a mean and needn't be a level. Weight in a distant band can pull a mark far out, and the centre too.", "Densities of states are of both spins, and are converged to about 5%, except beside narrow peaks and in dips. Those at the Fermi level are averaged over about 0.1 eV, so beside a steep edge they take in its tail.", "The rest of the states lies in shells that aren't named, such as most elements' outer s, or in no orbital, as between the atoms. Most metals' empty p shells aren't projected on, so their neighbours' counts and shares take in part of that weight.", "The d shell of Sc is wide enough to take in part of the neighbours' states, so its weight in the filled states and at the Fermi level can be too high."], "caution": "The crystal's structure or ground state is in some doubt; see the notes after the results.", "structure": {"cell": {"a": 3.273, "c": 11.492}, "sites": [["Sc", "2g", 0, 0, 0.339], ["Sc", "2h", 0.5, 0.5, 0.131], ["Ru", "1a", 0, 0, 0], ["Ag", "1d", 0.5, 0.5, 0.5]], "relaxed_in": "r²SCAN", "starting_structure": "a calculated one from the Alexandria database"}, "values": {"filled_shells": {"Sc 3d": {"electrons_per_atom": 1.8, "centre_eV": -1.24, "lower_mark_eV": -3.3, "upper_mark_eV": -0.2}, "Ru 4d": {"electrons_per_atom": 7.5, "centre_eV": -2.05, "lower_mark_eV": -3.1, "upper_mark_eV": -1.1}, "Ag 4d": {"electrons_per_atom": 9.7, "centre_eV": -5.32, "lower_mark_eV": -5.8, "upper_mark_eV": -4.8}}, "states_at_the_fermi_level_per_eV_per_atom": 0.72, "mean_states_per_eV_per_atom_in_ranges_from_the_fermi_level": {"−1.5 to 0 eV": 0.9, "−0.3 to 0 eV": 1.22, "0 to 0.3 eV": 0.71, "0 to 1.5 eV": 0.91}, "shares_at_the_fermi_level_percent": {"Sc 3d": 74, "Ru 4d": 4, "Ag 4d": 2, "the rest": 20}, "states_at_the_fermi_level_per_eV_per_atom_of_its_element": {"Sc 3d": 0.81, "Ru 4d": 0.19, "Ag 4d": 0.072}}, "ground_state": {"method": "r²SCAN", "program": "our DFT code", "energy_above_hull_meV_per_atom": 79, "magnetic_order": "antiferromagnetic", "kind_of_order_is_decided_in_this_method": false}, "notes_on_the_results": {"notes": ["Within 1.5 eV of the Fermi level the density of states, per eV and atom and averaged over about 0.1 eV, is highest (1.62) at +1.10 eV. Within 1.5 eV of the Fermi level it is lowest (0.42) at +0.70 eV.", "The remaining notes are on the crystal's structure and ground state.", "The magnetic order is undecided, since a last start reached a state below the one that is given, and no other orders were tried there. DFT often gives a metal weak moments that the real one lacks, so this one's may not be real.", "Against the structure on which the magnetic orders were first compared, the lowest one's relaxation strains the crystal by up to 3.2% and shifts atoms by up to 0.06 Å.", "Relaxed from the opposed order's symmetrised structure and larger moments, the crystal reaches a state with parallel spins that lies 17.1 meV per magnetic atom below the state that is given. That shifts atoms by up to 0.03 Å, and the gain includes any tilts or other moves that come with it."]}, "run_times": {"this_property": ["Our DFT code, r²SCAN single point with density of states (6 atoms, 363 k-points, 2,400-point k-mesh for the density of states, spin-polarised): 38 s on 16 vCPUs (AMD EPYC)."]}}